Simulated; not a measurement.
{"formula": "BiCrO4", "space_group": "Cmmm", "property": "relaxed structure and formation energy", "method": {"name": "r²SCAN+U (U = 1 eV on Cr)", "program": "dft", "known_error": "On oxides and halides with a U in our tests, it missed measured formation enthalpies by 0.03 eV per atom and volumes by 1% on average. Its competing phases and elements may have used any of our builds. Put on one zero, their energies agreed within 0.13 meV per atom in nine of ten, but about one magnetic run in fifty ended in another state."}, "notes": ["A learned potential took the relaxation's first steps, and DFT finished it. No distortion of lower symmetry was looked for, except any that an order of spins or orbitals brings, so the crystal may be unstable against one.", "The values with spin–orbit coupling rest on a further run, with no atom moved and the spins started along c. All the others leave it out. In our tests on four compounds of Pb, formation energies lay 0.12 eV per atom below measured enthalpies on average without the coupling, and 0.03 below with it.", "The hull is built from a list of measured and predicted phases of these elements, in the same method. Most of those were relaxed by a learned potential and then loosely by DFT, which in a few left the potential's cell as it was.", "The energies of the metals with a U, and of O₂, F₂ and Cl₂, each have a shift that is fitted to measured formation enthalpies.", "A label such as O1 counts that element's sites, in the structure's order.", "The formation energy is relative to rhombohedral Bi, Cr's fitted energy and O₂'s fitted energy.", "Its gap is called direct or indirect in the zone of the magnetic cell, which is twice as large as the crystal's primitive cell and folds its bands.", "In our tests on oxides, the gap in r²SCAN with a U missed measured ones by 0.5 eV on average, and was about as often too wide as too narrow.", "r²SCAN+U can choose the wrong magnetic order, or give one to a crystal that really has none."], "caution": "Some of these results are doubtful; see the notes after them.", "values": {"formation_energy_eV_per_atom": -1.554, "energy_above_hull_meV_per_atom": 145, "band_gap_eV": 0.11, "gap_is_direct": false, "least_direct_gap_eV": 0.26, "density_g_per_cm3": 7.64, "volume_Å3_per_atom": 11.77, "magnetic_order": "antiferromagnetic", "kind_of_order_is_decided_in_this_method": true, "net_moment_μB_per_formula_unit": 0.0, "formation_energy_with_spin_orbit_eV_per_atom": -1.475, "band_gap_with_spin_orbit_eV": 0.14, "dimensions_of_bonding": 3, "is_polar": false, "nearest_neighbours_Å": {"Cr–O": 1.97, "Bi–O": 2.07}, "neighbours": {"Bi": "6 O (2 at 2.07 and 4 at 2.11 Å) [BiO₆ octahedron, angles 80 to 100°]", "Cr": "6 O (2 at 1.97 and 4 at 2.01 Å) [CrO₆ octahedron, angles 73 to 107°]", "O1": "2 Cr at 2.01 Å and 1 Bi at 2.07 Å", "O2": "1 Cr at 1.97 Å and 2 Bi at 2.11 Å"}, "shortest_distances_of_other_pairs_Å": {"Bi–Bi": 3.23, "Cr–Cr": 3.23, "Bi–Cr": 3.65}, "lowest_mixture_of_other_formulas": [{"formula": "Bi6Cr2O15", "space_group": "Ccc2", "share_of_atoms": 0.575, "formation_energy_eV_per_atom": -1.566, "structure_is_from": "the Materials Project"}, {"formula": "CrO2", "space_group": "P4_2/mnm", "share_of_atoms": 0.25, "formation_energy_eV_per_atom": -2.077, "structure_is_from": "the Materials Project"}, {"formula": "Bi2Cr4O15", "space_group": "P-1", "share_of_atoms": 0.175, "formation_energy_eV_per_atom": -1.592}], "energy_above_that_mixture_meV_per_atom": 145}, "structure": {"cell": {"a": 6.545, "b": 6.675, "c": 3.232}, "sites": [["Bi", "2a", 0, 0, 0], ["Cr", "2c", 0.5, 0, 0.5], ["O", "4g", 0.3169, 0, 0], ["O", "4j", 0, 0.2044, 0.5]], "relaxed_in": "r²SCAN+U (U = 1 eV on Cr)", "before_relaxation": {"source": "a calculated one from the Open Quantum Materials Database", "space_group": "Cmmm", "cell": {"a": 6.54, "b": 6.672, "c": 3.266}, "sites": [["Bi", "2a", 0, 0, 0], ["Cr", "2c", 0.5, 0, 0.5], ["O", "4g", 0.3174, 0, 0], ["O", "4j", 0, 0.2041, 0.5]]}}, "notes_on_the_results": {"notes": ["Through its 6 O, Bi shares edges with 2 Bi, and corners with 8 Cr. Through its 6 O, Cr shares edges with 2 Cr, and corners with 8 Bi.", "Another structure of this formula, one built by analogy with a form of BiVO₄, in space group I4_1/a, lies 83 meV per atom below the crystal. That structure has a formation energy of −1.636 eV per atom and 12.6 Å³ per atom, and is listed with 12 atoms in its primitive cell. On its own mesh of k-points, that structure's gap is zero in r²SCAN+U (a full calculation may find another magnetic order, and a gap that differs by about 1 eV).", "In its magnetic order, a distortion shifts atoms by up to 0.01 Å, which is averaged out in the structure that is given.", "Occupations of the d shells' natural orbitals, out of 1 for each spin, with U = 1 eV on Cr: Cr, majority 0.98, 0.96, 0.95, 0.30 × 2 and minority 0.23 × 2, 0.10, 0.09, 0.06.", "The electrons with a U may settle in several states, and this is the lowest that a search found in this cell.", "Spin–orbit coupling changes the gap by at most a third, and on average narrows the direct gaps by under a third of the least one, so the bands are taken not to be inverted by it."]}, "run_times": {"relaxation_and_ground_state": ["The learned potential PET-OMat, first guess at the structure, which DFT may not use (6 atoms): 8 s on 4 vCPUs (AMD EPYC).", "r²SCAN+U single point, 14 runs: from 7 s (6 atoms, 350 k-points, light settings) to 34 s (6 atoms, 1,296 k-points, spin-polarised) on 4 vCPUs (Intel Xeon), summing to 3.4 min.", "r²SCAN+U single point, 6 runs (spin-polarised): from 8 s (12 atoms, 180 k-points, light settings) to 33 s (12 atoms, 648 k-points) on 16 vCPUs (Intel Xeon), summing to 84 s.", "r²SCAN+U search for the lowest filling of the orbitals, 2 runs (spin-polarised, light settings): 6 s (6 atoms, 45 k-points) and 9 s (12 atoms, 18 k-points) on 4 vCPUs (Intel Xeon).", "r²SCAN+U relaxation, 2 runs (spin-polarised): 19 s (6 atoms, 512 k-points, 6 steps) and 46 s (12 atoms, 648 k-points, 5 steps) on 16 vCPUs (Intel Xeon).", "r²SCAN+U single point with band energies, 2 runs (12 atoms, 648 k-points, spin-polarised): 23 s (bands at 10 k-points) and 26 s (bands at 222 k-points) on 16 vCPUs (Intel Xeon).", "r²SCAN+U single point with band energies (12 atoms, 80 k-points, bands at 12 k-points, spin-polarised): 26 s on 4 vCPUs (Intel Xeon).", "r²SCAN+U+SOC single point with band energies, 2 runs (12 atoms, 80 k-points): 11 s (with a search for the band edges over many further k-points) and 21 s (bands at 12 k-points) on 16 vCPUs.", "Together these used 78 vCPU-minutes."]}}